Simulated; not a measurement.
{"formula": "C25H27N3O4", "space_group": "P1", "property": "orbital make-up of the electronic states", "method": {"name": "r²SCAN+rVV10, with Löwdin's projections of the states", "program": "our DFT code", "known_error": "In our tests on 61 crystals, our DFT code and VASP agreed within 0.05 eV on a centre and 1 point on a share nine times in ten, but another choice of orbitals often changes a share by 10 to 60% of itself, and typically moves a centre by 0.1 eV, or by 0.3 for an early metal's d and 0.7 for a metal's p."}, "notes": ["Our DFT code projects the states on free atoms' orbitals, made orthogonal by Löwdin's method, and our own script averages over energy, so counts and shares are approximate.", "A shell's centre is the mean energy of the middle 80% of its filled states, over all its element's atoms, and its marks are the means around their 10% and 90% points. Its count includes its share of the bonds, so a formally empty shell has one too.", "Energies are from the valence-band top, and states are counted down to −12 eV. A shell may have gaps between its marks, so its centre is a mean and needn't be a level. Weight in a distant band can pull a mark far out, and the centre too.", "The shares of the highest filled and the lowest empty state are means over any states that are degenerate with them. Those within 0.3 eV can differ, since a flatter band nearby can outweigh that state.", "The rest of the states lies in shells that aren't named, such as most elements' outer s, or in no orbital, as between the atoms.", "The remaining notes are on the crystal's structure and ground state.", "In a crystal of molecules, the gap in r²SCAN+rVV10 was typically 35 to 45% narrower than by G₀W₀ in our tests."], "caution": "Some of these results are doubtful; see the notes after them.", "values": {"filled_shells": {"C 2p": {"electrons_per_atom": 2.8, "centre_eV": -4.39, "lower_mark_eV": -9.0, "upper_mark_eV": -0.9}, "H 1s": {"electrons_per_atom": 0.7, "centre_eV": -5.2, "lower_mark_eV": -10.5, "upper_mark_eV": -2.4}, "O 2p": {"electrons_per_atom": 4.5, "centre_eV": -3.39, "lower_mark_eV": -8.2, "upper_mark_eV": -0.9}, "N 2p": {"electrons_per_atom": 3.1, "centre_eV": -5.04, "lower_mark_eV": -9.3, "upper_mark_eV": -0.5}}, "shares_within_0.3_eV_of_the_valence_band_top_percent": {"C 2p": 71, "N 2p": 18, "O 2p": 7, "H 1s": 2, "the rest": 1}, "shares_within_0.3_eV_of_the_conduction_band_bottom_percent": {"O 2p": 41, "C 2p": 32, "N 2p": 24, "the rest": 3}, "shares_of_the_highest_filled_state_percent": {"C 2p": 95, "H 1s": 3, "N 2p": 1, "the rest": 1}, "shares_of_the_lowest_empty_state_percent": {"O 2p": 40, "C 2p": 33, "N 2p": 23, "the rest": 3}}, "structure": {"cell": {"a": 5.416, "b": 9.976, "c": 10.288, "alpha": 97.84, "beta": 100.97, "gamma": 89.32}, "sites": [["C", "1a", 0, 0, 0], ["C", "1a", -0.0058, 0.2642, 0.7664], ["C", "1a", 0.0046, 0.0361, 0.1502], ["C", "1a", 0.0135, 0.5194, 0.1194], ["C", "1a", 0.066, 0.1534, 0.8315], ["C", "1a", 0.0838, 0.6793, 0.973], ["C", "1a", 0.1318, 0.219, 0.3443], ["C", "1a", 0.1497, 0.5625, 0.0304], ["C", "1a", 0.1338, 0.9291, 0.4997], ["C", "1a", 0.174, 0.1522, 0.222], ["C", "1a", 0.18, 0.6777, 0.511], ["C", "1a", 0.2902, 0.3235, 0.4152], ["C", "1a", 0.3053, 0.8076, 0.4936], ["C", "1a", 0.3778, 0.1942, 0.1724], ["C", "1a", 0.4061, 0.7908, 0.3643], ["C", "1a", 0.4944, 0.364, 0.3648], ["C", "1a", 0.5364, 0.2989, 0.2429], ["C", "1a", 0.529, 0.8508, 0.7251], ["C", "1a", 0.6554, 0.2926, 0.8882], ["C", "1a", 0.745, 0.7123, 0.0945], ["C", "1a", 0.7859, 0.3348, 0.797], ["C", "1a", 0.8061, 0.8831, 0.9441], ["C", "1a", 0.81, 0.5946, 0.1507], ["C", "1a", 0.8803, 0.7554, 0.0051], ["C", "1a", 0.9293, 0.1185, 0.9247], ["H", "1a", -0.016, 0.9166, 0.4111], ["H", "1a", 0.0608, 0.9455, 0.1971], ["H", "1a", 0.0287, 0.6492, 0.4253], ["H", "1a", 0.0669, 0.4283, 0.1638], ["H", "1a", 0.0469, 0.9394, 0.5875], ["H", "1a", 0.0958, 0.2972, 0.6951], ["H", "1a", 0.1019, 0.6879, 0.6017], ["H", "1a", 0.1837, 0.9641, 0.9816], ["H", "1a", 0.1915, 0.7109, 0.9032], ["H", "1a", 0.2259, 0.0931, 0.8118], ["H", "1a", 0.2512, 0.3751, 0.5089], ["H", "1a", 0.2395, 0.0215, 0.4993], ["H", "1a", 0.3103, 0.5057, 0.0061], ["H", "1a", 0.2539, 0.7609, 0.2794], ["H", "1a", 0.3171, 0.597, 0.5153], ["H", "1a", 0.4184, 0.1462, 0.0779], ["H", "1a", 0.492, 0.8854, 0.351], ["H", "1a", 0.4916, 0.347, 0.9116], ["H", "1a", 0.548, 0.7122, 0.3666], ["H", "1a", 0.6187, 0.4453, 0.4204], ["H", "1a", 0.5851, 0.7703, 0.1189], ["H", "1a", 0.626, 0.9167, 0.969], ["H", "1a", 0.6945, 0.3277, 0.2016], ["H", "1a", 0.6996, 0.5616, 0.2183], ["H", "1a", 0.8127, 0.0574, 0.1654], ["H", "1a", 0.9136, 0.843, 0.7535], ["H", "1a", 0.9717, 0.1891, 0.3836], ["O", "1a", 0.3366, 0.8619, 0.7723], ["O", "1a", 0.516, 0.5124, 0.7643], ["O", "1a", 0.5382, 0.8329, 0.5949], ["O", "1a", 0.8311, 0.4942, 0.6609], ["N", "1a", 0.7054, 0.4558, 0.7364], ["N", "1a", 0.7254, 0.1864, 0.9504], ["N", "1a", 0.7645, 0.8599, 0.7995]], "relaxed_in": "r²SCAN+rVV10", "starting_structure": "a measured one from the Crystallography Open Database"}, "ground_state": {"method": "r²SCAN+rVV10", "program": "our DFT code", "energy_above_hull_meV_per_atom": 216, "magnetic_order": "none"}, "notes_on_the_results": {"notes": ["What a shell has below the lowest energy that is counted, as in the 2s bands of N, O and F, is left out, so its count can be short. That limit may run through a band here, so the marks and centres of H 1s may depend on it."]}, "run_times": {"this_property": ["Our DFT code, r²SCAN+rVV10 single point with density of states (59 atoms, 45 k-points, 396-point k-mesh for the density of states): 5.7 min on 16 vCPUs (Intel Xeon)."]}}